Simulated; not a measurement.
{"material": "amorphous Y₀.₉Al₀.₁O₁.₂₉N₀.₁₄ on 4H-SiC", "family": "amorphous insulators on GaN and silicon carbide", "design": {"channel": "4H-SiC", "host": "Y", "guest": "Al", "share": 0.1, "nitrogen": 0.1}, "what": "one cell of amorphous Y₀.₉Al₀.₁O₁.₂₉N₀.₁₄", "formula": "Al4Y38N6O54", "method": "Quenched from the melt with the learned potential PET-MAD, which also gave the vibrations, and relaxed with its cell in r²SCAN (our DFT code). The gap with vibrations is from one snapshot, so its difference from the gap at rest is noisy. A gap is at Γ. It passes over one filled level for every 20 anions, and up to as many empty ones that are spread over fewer than ten atoms. The optical permittivity is from r²SCAN in VASP.", "check_against_measurements": {"summary": "Barriers for holes were compared with 18 photoemission values from three groups, mostly of simple oxides on GaN. A change of insulator within one group's values was 0.63 eV off, against 1.03 eV for predicting no change, but among the metal oxides alone it was hardly better than predicting no change. Barriers for electrons failed the same check (1.6 eV off, no better than no change), and oxynitrides, the interface's own dipole and the other properties are unchecked.", "properties": {"barrier for holes": {"bar": "missed, with an error in a change of 0.63 eV, where 0.5 was allowed and predicting no change gives 1.03", "least_change_taken_as_resolved": "0.65 eV"}}, "failed": {"barrier for electrons": "an error in a change of 1.63 eV, against a bar of 0.50 and 1.60 for predicting no change"}}, "known_limit": "Against 12 measured cases on GaN and SiC, ten of this method's conduction edges were within about 0.8 eV, as often high as low. MgO's was about 3 eV too low, and that of an oxide of Al and Ti 1.5 eV too high. So a change in the barrier for electrons between insulators was no better than predicting none.", "caveats": ["By our own rule, a cell is partly crystallised if its cations' strongest Bragg peak is over half a perfect crystal's. Glassy ones have 0.15 to 0.4 of it, and some lie between.", "The hybrid's gaps of these glasses can miss those of real films by about 2 eV either way. Silica's is 9.9 eV against a measured 8.9 (Afanas'ev and Stesmans, 2000), and MgO's barriers on GaN are 2.3 eV for holes and 0.1 for electrons, against a measured 1.2 and 2.8 (Supardan and colleagues, 2019)."], "quench_ps": 14.1, "partly_crystallised": false, "density_g_cm3": 4.833, "optical_permittivity_zz": 3.963, "gap_ev": {"r2scan": 2.88, "hse06": 3.697, "dielectric_dependent_pbe0": 4.44, "dielectric_dependent_pbe0_with_vibrations": 4.342}, "cations": {"Al": {"anions_around": 4.0, "median_bond_angstrom": 1.799}, "Y": {"anions_around": 6.079, "median_bond_angstrom": 2.301}}, "largest_force_left_ev_angstrom": 0.045, "structure_from_learned_potential": {"lattice_angstrom": [[11.501, 0.0, 0.0], [0.0, 11.501, 0.0], [0.0, 0.0, 11.501]], "sites_fractional": [["Y", 0.0155, 0.2136, 0.6258], ["O", 0.3234, 0.4269, 0.1523], ["Y", 0.5798, 0.7604, 0.1531], ["O", 0.0792, 0.9522, 0.373], ["Y", 0.4053, 0.2671, 0.2474], ["O", 0.6148, 0.5678, 0.471], ["N", 0.224, 0.835, 0.7069], ["O", 0.8009, 0.9806, 0.0048], ["O", 0.2492, 0.3708, 0.3718], ["Y", 0.1442, 0.9645, 0.5637], ["Al", 0.4549, 0.5056, 0.1765], ["Y", 0.4, 0.7271, 0.4028], ["O", 0.3889, 0.6888, 0.9591], ["O", 0.7438, 0.8858, 0.498], ["Y", 0.8222, 0.6498, 0.8723], ["O", 0.4161, 0.499, 0.7965], ["O", 0.5266, 0.191, 0.1163], ["Y", 0.4155, 0.9232, 0.6728], ["Y", 0.06, 0.4291, 0.8356], ["O", 0.7477, 0.0383, 0.7731], ["O", 0.1752, 0.6078, 0.0777], ["O", 0.9266, 0.5484, 0.7467], ["Y", 0.2886, 0.7722, 0.1139], ["Y", 0.5145, 0.4656, 0.6163], ["Y", 0.5735, 0.972, 0.4293], ["O", 0.3615, 0.5894, 0.563], ["Y", 0.8899, 0.2824, 0.2025], ["Y", 0.9637, 0.9148, 0.0724], ["O", 0.5078, 0.4863, 0.0351], ["O", 0.7283, 0.4856, 0.9194], ["O", 0.0305, 0.0705, 0.9729], ["O", 0.4252, 0.1201, 0.3548], ["N", 0.1563, 0.162, 0.4932], ["O", 0.0273, 0.3525, 0.0967], ["Y", 0.0649, 0.752, 0.3716], ["Al", 0.0969, 0.6876, 0.9656], ["O", 0.3222, 0.9542, 0.4898], ["Al", 0.1506, 0.2472, 0.3636], ["Y", 0.888, 0.9873, 0.3668], ["Y", 0.6927, 0.075, 0.1476], ["Y", 0.1447, 0.2018, 0.0479], ["O", 0.8802, 0.3463, 0.5688], ["Y", 0.1348, 0.4706, 0.211], ["N", 0.9939, 0.5817, 0.2876], ["O", 0.5069, 0.9993, 0.8337], ["Y", 0.236, 0.4478, 0.5469], ["Y", 0.4344, 0.0589, 0.0038], ["Y", 0.7826, 0.4011, 0.7368], ["Y", 0.8551, 0.9434, 0.6457], ["O", 0.5792, 0.9397, 0.0664], ["O", 0.0218, 0.3314, 0.3426], ["O", 0.688, 0.6152, 0.2349], ["O", 0.5296, 0.4227, 0.2817], ["O", 0.5146, 0.8513, 0.3008], ["O", 0.998, 0.8254, 0.5563], ["O", 0.2662, 0.1169, 0.9308], ["O", 0.1421, 0.8376, 0.9871], ["O", 0.2077, 0.3476, 0.9308], ["N", 0.1585, 0.6059, 0.8371], ["O", 0.38, 0.3254, 0.6118], ["O", 0.0849, 0.578, 0.5249], ["O", 0.3208, 0.9596, 0.1248], ["Y", 0.6597, 0.895, 0.8854], ["Y", 0.2639, 0.9861, 0.3065], ["O", 0.7049, 0.0944, 0.341], ["Y", 0.352, 0.1549, 0.5281], ["O", 0.2859, 0.0839, 0.7004], ["O", 0.2105, 0.1863, 0.23], ["Y", 0.9387, 0.4749, 0.4383], ["Y", 0.1633, 0.9793, 0.8434], ["O", 0.6735, 0.726, 0.9824], ["O", 0.522, 0.7608, 0.7605], ["Y", 0.3305, 0.6806, 0.7605], ["O", 0.1484, 0.353, 0.6891], ["O", 0.9087, 0.8281, 0.2438], ["O", 0.0243, 0.0343, 0.7141], ["O", 0.4789, 0.2405, 0.877], ["O", 0.6406, 0.311, 0.6152], ["O", 0.4325, 0.65, 0.2122], ["O", 0.6559, 0.5578, 0.711], ["Y", 0.3093, 0.2583, 0.7924], ["Y", 0.6538, 0.7256, 0.6036], ["O", 0.7667, 0.2325, 0.0673], ["O", 0.9077, 0.0919, 0.2084], ["Y", 0.7462, 0.241, 0.4767], ["N", 0.2404, 0.7793, 0.3059], ["Y", 0.0569, 0.6867, 0.6763], ["O", 0.5239, 0.0702, 0.5874], ["Y", 0.6176, 0.3293, 0.9882], ["Y", 0.8559, 0.1423, 0.8993], ["Y", 0.5615, 0.6014, 0.8834], ["Al", 0.6529, 0.5038, 0.3365], ["N", 0.9438, 0.7114, 0.0033], ["O", 0.9428, 0.2832, 0.8009], ["O", 0.5074, 0.818, 0.5363], ["O", 0.8752, 0.1054, 0.5255], ["Y", 0.592, 0.1558, 0.7437], ["O", 0.7707, 0.395, 0.3441], ["O", 0.7134, 0.2601, 0.8415], ["Y", 0.3107, 0.5055, 0.9686], ["Y", 0.8659, 0.6564, 0.1733], ["O", 0.783, 0.7921, 0.7461]]}, "structure_after_r2scan": {"lattice_angstrom": [[11.609, 0.099, 0.225], [0.099, 11.308, 0.027], [0.225, 0.027, 11.611]], "sites_fractional": [["Y", 0.0157, 0.2144, 0.629], ["O", 0.3246, 0.4367, 0.1565], ["Y", 0.5858, 0.7644, 0.1528], ["O", 0.0851, 0.952, 0.3771], ["Y", 0.4005, 0.2724, 0.2498], ["O", 0.6088, 0.5693, 0.4672], ["N", 0.2216, 0.8324, 0.706], ["O", 0.7958, 0.9815, 0.0107], ["O", 0.2475, 0.371, 0.3735], ["Y", 0.1471, 0.9599, 0.5645], ["Al", 0.456, 0.5116, 0.1732], ["Y", 0.4056, 0.7337, 0.4052], ["O", 0.3795, 0.6863, 0.9523], ["O", 0.7474, 0.8857, 0.5016], ["Y", 0.8193, 0.6498, 0.8797], ["O", 0.4163, 0.4932, 0.7952], ["O", 0.5199, 0.1927, 0.1137], ["Y", 0.4169, 0.9204, 0.6731], ["Y", 0.0559, 0.4242, 0.8481], ["O", 0.7484, 0.0384, 0.773], ["O", 0.1724, 0.6075, 0.0771], ["O", 0.926, 0.5462, 0.7534], ["Y", 0.2869, 0.7697, 0.1132], ["Y", 0.5123, 0.4649, 0.6162], ["Y", 0.5853, 0.9731, 0.4327], ["O", 0.3582, 0.5883, 0.5647], ["Y", 0.8868, 0.2814, 0.2012], ["Y", 0.9631, 0.9192, 0.0705], ["O", 0.505, 0.4885, 0.031], ["O", 0.7229, 0.4853, 0.9148], ["O", 0.0252, 0.0711, 0.9632], ["O", 0.4307, 0.1235, 0.3552], ["N", 0.1589, 0.1633, 0.4949], ["O", 0.0219, 0.3542, 0.0931], ["Y", 0.0719, 0.7502, 0.3766], ["Al", 0.096, 0.687, 0.9671], ["O", 0.3263, 0.9481, 0.4878], ["Al", 0.1505, 0.2473, 0.3647], ["Y", 0.9014, 0.9965, 0.3591], ["Y", 0.6757, 0.0765, 0.1482], ["Y", 0.1361, 0.1915, 0.0546], ["O", 0.8811, 0.3475, 0.5689], ["Y", 0.1331, 0.4668, 0.2084], ["N", 0.9989, 0.585, 0.2904], ["O", 0.5049, 0.997, 0.831], ["Y", 0.2357, 0.4438, 0.5497], ["Y", 0.429, 0.0621, 0.9997], ["Y", 0.7818, 0.4022, 0.7383], ["Y", 0.8573, 0.9411, 0.6425], ["O", 0.5731, 0.9434, 0.0609], ["O", 0.0212, 0.3292, 0.3377], ["O", 0.6942, 0.6176, 0.2332], ["O", 0.5323, 0.4276, 0.2751], ["O", 0.5263, 0.8601, 0.3014], ["O", 0.0018, 0.8207, 0.5599], ["O", 0.2606, 0.1119, 0.9312], ["O", 0.1397, 0.8385, 0.9887], ["O", 0.2051, 0.3429, 0.9381], ["N", 0.155, 0.6012, 0.8387], ["O", 0.3807, 0.3227, 0.6113], ["O", 0.0827, 0.5714, 0.5274], ["O", 0.3191, 0.9588, 0.1252], ["Y", 0.6596, 0.8987, 0.8851], ["Y", 0.2684, 0.9859, 0.3074], ["O", 0.72, 0.1001, 0.3338], ["Y", 0.3529, 0.1521, 0.5277], ["O", 0.2841, 0.0809, 0.7004], ["O", 0.2146, 0.1896, 0.2301], ["Y", 0.9414, 0.475, 0.4383], ["Y", 0.1605, 0.9787, 0.8397], ["O", 0.6641, 0.7264, 0.9762], ["O", 0.5161, 0.7569, 0.7532], ["Y", 0.3239, 0.6755, 0.7596], ["O", 0.1485, 0.3496, 0.6979], ["O", 0.9132, 0.8359, 0.2447], ["O", 0.0225, 0.0322, 0.7116], ["O", 0.4736, 0.2388, 0.8789], ["O", 0.6426, 0.3096, 0.6171], ["O", 0.4391, 0.6594, 0.2072], ["O", 0.654, 0.5546, 0.7058], ["Y", 0.3063, 0.2561, 0.7938], ["Y", 0.6543, 0.725, 0.605], ["O", 0.7628, 0.2312, 0.0714], ["O", 0.9446, 0.098, 0.2], ["Y", 0.7521, 0.2441, 0.4786], ["N", 0.2461, 0.7766, 0.3081], ["Y", 0.0542, 0.6802, 0.6807], ["O", 0.5235, 0.0702, 0.5882], ["Y", 0.6137, 0.3293, 0.9882], ["Y", 0.8514, 0.1416, 0.8991], ["Y", 0.5561, 0.6035, 0.8776], ["Al", 0.6524, 0.5053, 0.3337], ["N", 0.9419, 0.7098, 0.0052], ["O", 0.9369, 0.2844, 0.8013], ["O", 0.5132, 0.8198, 0.5336], ["O", 0.8793, 0.1055, 0.524], ["Y", 0.5908, 0.1563, 0.7428], ["O", 0.772, 0.3976, 0.3462], ["O", 0.7079, 0.2579, 0.8427], ["Y", 0.3101, 0.5008, 0.9689], ["Y", 0.8733, 0.6617, 0.1817], ["O", 0.781, 0.7894, 0.7472]]}, "run_times": ["r²SCAN and HSE06 on the channel's crystal in our DFT code (8 atoms): 8 s on 16 vCPUs (Intel Xeon).", "melt, quench and vibrations of the glass with PET-MAD, 6 runs (102 atoms): 2,428 to 3,088 s each on 4 vCPUs (AMD EPYC).", "r²SCAN relaxation of the glass in our DFT code, 6 runs (102 atoms): 143 to 915 s each on 16 vCPUs (AMD EPYC, Intel Xeon).", "levels of the glass in our DFT code, once with HSE06 and twice with dielectric-dependent PBE0, 6 runs (102 atoms): 200 to 409 s each on 16 vCPUs (AMD EPYC, Intel Xeon).", "melt and quench of the insulator on the channel with PET-MAD, 10 runs (274 atoms): 835 to 1,970 s each on 16 vCPUs (AMD EPYC, Intel Xeon).", "r²SCAN relaxation of the stack in our DFT code, 10 runs (370 atoms): 200 to 392 s each on 16 vCPUs (AMD EPYC, Intel Xeon)."]}